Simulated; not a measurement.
{"material": "Ag(111) on AlN(11−20) (wurtzite structure)", "family": "metal films on covalent crystals", "design": {"metal": "Ag(111)", "substrate": "AlN(11-20)"}, "interface": "Ag(111) on AlN(11−20) (wurtzite structure)", "metal_structure": "fcc", "model": "A clean film on a clean face, at 0 K. It is strained to a common cell with at least six of its atoms to a layer, and never to a smaller one or a multiple of that, even where the two lattices match, so it usually meets the face at many different sites. The work of adhesion is the work to part them, or twice the metal's surface energy if that is less. The contact angle follows from it by the Young–Dupré equation.", "method": "r²SCAN+rVV10 with PAW at 450 eV, in the DFT code. The learned potential PET-MAD searched for the face's reconstruction and the film's placing, and DFT relaxed the lowest that it found, with the ceramic's lower half held and the film's outer layers rigid. There is no dipole correction. Each material's crystal and surface energy, and an insulator's band edges, were calculated once beforehand, and aren't among this design's timed runs.", "check_against_measurements": {"summary": "This method failed its check. The work of adhesion was compared with published wetting, mostly read at second hand. Nearly all is of liquid drops, whose works were divided by 0.78, the median ratio of the liquids' measured tensions to the calculated surface energies. On 27 pairs, changes were 0.65 J/m² off, where 0.45 was allowed and predicting none gives 0.61, and the values were 0.7 J/m² too high on average, perhaps because the measured faces were oxidised. Changes of metal on one crystal were 0.44 off, against 0.70, and changes of crystal 0.92, against 0.36. The angle was not scored, and the height and the barrier are unchecked. Only six of the listed crystals were compared, and no film of Sb, Bi or a compound.", "properties": {}}, "known_limit": "The work to part is the strained film's, while the metal's surface energy is the unstrained one. The contact angle, the cap on the work of adhesion and any interface energy therefore mix the two, and may be biased where the strain changes the film's area by over 5%, as it does in this cell. The size of that bias wasn't calculated.", "work_of_adhesion_J_per_m2": 1.18, "work_to_part_J_per_m2": 1.18, "work_to_part_before_sides_relax_J_per_m2": 1.39, "work_to_part_by_PET_MAD_J_per_m2": 0.8, "given_back_as_sides_relax_J_per_m2": {"film": 0.05, "ceramic": 0.16}, "contact_angle_degrees": 93, "metal_surface_energy_J_per_m2": 1.24, "ceramic_surface_energy_mean_of_both_faces_J_per_m2": 2.71, "first_layer_above_highest_ceramic_atom_angstrom": 2.27, "first_layer_to_nearest_ceramic_atom": {"Ag–Al": {"least_angstrom": 2.66, "mean_angstrom": 2.81, "film_atoms": 14, "film_atoms_near_the_least": 14, "near_means_within_angstrom": 0.35}, "Ag–N": {"least_angstrom": 2.33, "mean_angstrom": 2.74, "film_atoms": 14, "film_atoms_near_the_least": 8, "near_means_within_angstrom": 0.35}}, "in_the_top_angstrom_of_a_cell_of_the_bare_face": "2 N and 2 Al", "area_angstrom2": 106.9, "film_principal_strains": [0.0657, -0.0037], "angle_as_laid_between_film_shortest_in_plane_bond_and_face_shortest_repeat_degrees": 31.7, "k_mesh": [5, 1, 1], "electron_barrier_with_HSE06_edges_eV": 2.93, "ceramic_HSE06_gap_on_its_mesh_eV": 5.63, "barrier_range_over_the_middle_atoms_eV": 0.12, "barrier_definition": "The bulk's HSE06 conduction edge, lined up on the electrostatic potential at the slab's middle atoms, less the slab's r²SCAN+rVV10 Fermi level. The range is the span of those atoms' line-ups. That span is between single sites of a thin, relaxed slab, and isn't the mean's error. In 173 test designs the innermost atoms alone moved the mean by at most about 0.25 eV.", "bulk_HSE06_and_r2SCAN_edges_seconds_on_16_CPUs": 20, "structure_relaxed_by_PET_MAD": {"cell_angstrom": [[0.0, 4.973, 0.0], [-21.498, 0.0, 0.0], [0.0, 0.0, 27.99]], "elements": ["Al", "Al", "Al", "Al", "Al", "Al", "Al", "Al", "N", "N", "N", "N", "N", "N", "N", "N", "Al", "Al", "Al", "Al", "N", "N", "N", "N", "Al", "Al", "Al", "Al", "N", "N", "N", "N", "Al", "Al", "Al", "Al", "N", "N", "N", "N", "Al", "Al", "Al", "Al", "N", "N", "N", "N", "Al", "Al", "Al", "Al", "Al", "Al", "Al", "Al", "N", "N", "N", "N", "N", "N", "N", "N", "Al", "Al", "Al", "Al", "Al", "Al", "Al", "Al", "N", "N", "N", "N", "N", "N", "N", "N", "Al", "Al", "Al", "Al", "N", "N", "N", "N", "Al", "Al", "Al", "Al", "N", "N", "N", "N", "Ag", "Ag", "Ag", "Ag", "Ag", "Ag", "Ag", "Ag", "Ag", "Ag", "Ag", "Ag", "Ag", "Ag", "Ag", "Ag", "Ag", "Ag", "Ag", "Ag", "Ag", "Ag", "Ag", "Ag", "Ag", "Ag", "Ag", "Ag", "Ag", "Ag", "Ag", "Ag", "Ag", "Ag", "Ag", "Ag", "Ag", "Ag", "Ag", "Ag", "Ag", "Ag", "Ag", "Ag", "Ag", "Ag", "Ag", "Ag", "Ag", "Ag", "Ag", "Ag", "Ag", "Ag", "Ag", "Ag"], "positions_angstrom": [[-0.736, 4.888, 5.665], [-6.111, 4.888, 5.665], [-11.485, 4.888, 5.665], [-16.86, 4.888, 5.665], [-4.64, 2.401, 5.665], [-10.015, 2.401, 5.665], [-15.389, 2.401, 5.665], [-20.764, 2.401, 5.665], [-0.895, 3.124, 5.5], [-6.269, 3.124, 5.5], [-11.644, 3.124, 5.5], [-17.018, 3.124, 5.5], [-4.481, 0.638, 5.5], [-9.856, 0.638, 5.5], [-15.23, 0.638, 5.5], [-20.605, 0.638, 5.5], [-3.575, 0.017, 6.987], [-8.949, 0.017, 6.987], [-14.324, 0.017, 6.987], [-19.698, 0.017, 6.987], [-3.582, 3.092, 7.018], [-8.956, 3.092, 7.018], [-14.33, 3.092, 7.018], [-19.705, 3.092, 7.018], [-1.8, 2.504, 6.987], [-7.175, 2.504, 6.987], [-12.549, 2.504, 6.987], [-17.924, 2.504, 6.987], [-1.794, 0.606, 7.019], [-7.168, 0.606, 7.019], [-12.542, 0.606, 7.019], [-17.917, 0.606, 7.019], [-0.896, 0.004, 8.59], [-6.27, 0.004, 8.59], [-11.645, 0.004, 8.59], [-17.019, 0.004, 8.59], [-0.896, 3.078, 8.59], [-6.27, 3.078, 8.59], [-11.645, 3.078, 8.59], [-17.019, 3.078, 8.59], [-4.479, 2.49, 8.59], [-9.853, 2.49, 8.59], [-15.228, 2.49, 8.59], [-20.602, 2.49, 8.59], [-4.479, 0.592, 8.59], [-9.853, 0.592, 8.59], [-15.228, 0.592, 8.59], [-20.602, 0.592, 8.59], [-3.582, 0.002, 10.126], [-8.953, -0.005, 10.126], [-14.326, 0.005, 10.131], [-19.706, 0.011, 10.131], [-1.796, 2.492, 10.131], [-7.169, 2.481, 10.126], [-12.54, 2.488, 10.126], [-17.914, 2.497, 10.13], [-3.591, 3.077, 10.146], [-8.959, 3.07, 10.149], [-14.33, 3.079, 10.149], [-19.709, 3.085, 10.146], [-1.792, 0.593, 10.149], [-7.164, 0.584, 10.149], [-12.531, 0.59, 10.147], [-17.91, 0.598, 10.147], [-0.9, 0.012, 11.725], [-6.269, -0.015, 11.713], [-11.622, -0.004, 11.704], [-17.005, 0.02, 11.713], [-4.499, 2.484, 11.704], [-9.852, 2.472, 11.713], [-15.221, 2.497, 11.725], [-20.614, 2.507, 11.714], [-0.895, 3.096, 11.71], [-6.28, 3.07, 11.712], [-11.621, 3.082, 11.696], [-16.99, 3.105, 11.699], [-4.502, 0.598, 11.696], [-9.842, 0.583, 11.714], [-15.224, 0.608, 11.712], [-20.627, 0.619, 11.701], [-3.515, 4.925, 13.114], [-8.87, 4.892, 13.15], [-14.243, 4.933, 13.147], [-19.635, 4.96, 13.126], [-3.584, 3.113, 13.192], [-8.957, 3.074, 13.24], [-14.294, 3.114, 13.224], [-19.672, 3.145, 13.18], [-1.878, 2.45, 13.145], [-7.251, 2.406, 13.15], [-12.609, 2.434, 13.114], [-17.985, 2.472, 13.122], [-1.83, 0.631, 13.22], [-7.163, 0.587, 13.242], [-12.538, 0.622, 13.194], [-17.946, 0.658, 13.18], [-22.573, 8.45, 15.586], [-21.117, 5.946, 15.462], [-25.765, 8.409, 15.405], [-24.127, 5.937, 15.558], [-28.725, 8.497, 15.615], [-27.269, 5.961, 15.304], [-31.807, 8.445, 15.309], [-30.34, 6.009, 15.619], [-34.933, 8.431, 15.563], [-33.303, 5.924, 15.395], [-37.945, 8.434, 15.45], [-36.491, 5.968, 15.591], [-41.119, 8.396, 15.509], [-39.439, 5.911, 15.504], [-22.619, 5.223, 17.87], [-21.068, 7.683, 17.857], [-25.734, 5.206, 17.724], [-24.187, 7.709, 17.814], [-28.74, 5.257, 17.856], [-27.191, 7.687, 17.789], [-31.87, 5.201, 17.787], [-30.32, 7.745, 17.855], [-34.87, 5.226, 17.818], [-33.326, 7.692, 17.725], [-37.992, 5.195, 17.854], [-36.441, 7.713, 17.87], [-41.044, 5.197, 17.776], [-39.508, 7.682, 17.772], [-22.619, 6.962, 20.137], [-21.083, 4.476, 20.137], [-25.69, 6.962, 20.137], [-24.154, 4.476, 20.137], [-28.761, 6.962, 20.137], [-27.225, 4.476, 20.137], [-31.832, 6.962, 20.137], [-30.296, 4.476, 20.137], [-34.903, 6.962, 20.137], [-33.368, 4.476, 20.137], [-37.974, 6.962, 20.137], [-36.439, 4.476, 20.137], [-41.046, 6.962, 20.137], [-39.51, 4.476, 20.137], [-22.619, 8.62, 22.49], [-21.083, 6.133, 22.49], [-25.69, 8.62, 22.49], [-24.154, 6.133, 22.49], [-28.761, 8.62, 22.49], [-27.225, 6.133, 22.49], [-31.832, 8.62, 22.49], [-30.296, 6.133, 22.49], [-34.903, 8.62, 22.49], [-33.368, 6.133, 22.49], [-37.974, 8.62, 22.49], [-36.439, 6.133, 22.49], [-41.045, 8.62, 22.49], [-39.51, 6.133, 22.49]]}, "structure_relaxed_by_DFT": {"cell_angstrom": [[0.0, 4.973, 0.0], [-21.498, 0.0, 0.0], [0.0, 0.0, 27.99]], "elements": ["Al", "Al", "Al", "Al", "Al", "Al", "Al", "Al", "N", "N", "N", "N", "N", "N", "N", "N", "Al", "Al", "Al", "Al", "N", "N", "N", "N", "Al", "Al", "Al", "Al", "N", "N", "N", "N", "Al", "Al", "Al", "Al", "N", "N", "N", "N", "Al", "Al", "Al", "Al", "N", "N", "N", "N", "Al", "Al", "Al", "Al", "Al", "Al", "Al", "Al", "N", "N", "N", "N", "N", "N", "N", "N", "Al", "Al", "Al", "Al", "Al", "Al", "Al", "Al", "N", "N", "N", "N", "N", "N", "N", "N", "Al", "Al", "Al", "Al", "N", "N", "N", "N", "Al", "Al", "Al", "Al", "N", "N", "N", "N", "Ag", "Ag", "Ag", "Ag", "Ag", "Ag", "Ag", "Ag", "Ag", "Ag", "Ag", "Ag", "Ag", "Ag", "Ag", "Ag", "Ag", "Ag", "Ag", "Ag", "Ag", "Ag", "Ag", "Ag", "Ag", "Ag", "Ag", "Ag", "Ag", "Ag", "Ag", "Ag", "Ag", "Ag", "Ag", "Ag", "Ag", "Ag", "Ag", "Ag", "Ag", "Ag", "Ag", "Ag", "Ag", "Ag", "Ag", "Ag", "Ag", "Ag", "Ag", "Ag", "Ag", "Ag", "Ag", "Ag"], "positions_angstrom": [[-0.736, 4.888, 5.665], [-6.111, 4.888, 5.665], [-11.485, 4.888, 5.665], [-16.86, 4.888, 5.665], [-4.64, 2.401, 5.665], [-10.015, 2.401, 5.665], [-15.389, 2.401, 5.665], [-20.764, 2.401, 5.665], [-0.895, 3.124, 5.5], [-6.269, 3.124, 5.5], [-11.644, 3.124, 5.5], [-17.018, 3.124, 5.5], [-4.481, 0.638, 5.5], [-9.856, 0.638, 5.5], [-15.23, 0.638, 5.5], [-20.605, 0.638, 5.5], [-3.575, 0.017, 6.987], [-8.949, 0.017, 6.987], [-14.324, 0.017, 6.987], [-19.698, 0.017, 6.987], [-3.582, 3.092, 7.018], [-8.956, 3.092, 7.018], [-14.33, 3.092, 7.018], [-19.705, 3.092, 7.018], [-1.8, 2.504, 6.987], [-7.175, 2.504, 6.987], [-12.549, 2.504, 6.987], [-17.924, 2.504, 6.987], [-1.794, 0.606, 7.019], [-7.168, 0.606, 7.019], [-12.542, 0.606, 7.019], [-17.917, 0.606, 7.019], [-0.896, 0.004, 8.59], [-6.27, 0.004, 8.59], [-11.645, 0.004, 8.59], [-17.019, 0.004, 8.59], [-0.896, 3.078, 8.59], [-6.27, 3.078, 8.59], [-11.645, 3.078, 8.59], [-17.019, 3.078, 8.59], [-4.479, 2.49, 8.59], [-9.853, 2.49, 8.59], [-15.228, 2.49, 8.59], [-20.602, 2.49, 8.59], [-4.479, 0.592, 8.59], [-9.853, 0.592, 8.59], [-15.228, 0.592, 8.59], [-20.602, 0.592, 8.59], [-3.582, 0.006, 10.127], [-8.954, -0.0, 10.129], [-14.328, 0.008, 10.137], [-19.706, 0.014, 10.137], [-1.795, 2.495, 10.138], [-7.17, 2.486, 10.129], [-12.541, 2.491, 10.127], [-17.915, 2.5, 10.137], [-3.589, 3.082, 10.135], [-8.957, 3.076, 10.133], [-14.329, 3.082, 10.136], [-19.709, 3.088, 10.137], [-1.794, 0.597, 10.136], [-7.167, 0.59, 10.133], [-12.534, 0.594, 10.135], [-17.912, 0.602, 10.137], [-0.906, 0.022, 11.721], [-6.276, 0.001, 11.702], [-11.624, 0.008, 11.698], [-17.006, 0.029, 11.711], [-4.5, 2.496, 11.698], [-9.849, 2.486, 11.702], [-15.216, 2.506, 11.72], [-20.614, 2.516, 11.712], [-0.896, 3.106, 11.702], [-6.279, 3.087, 11.697], [-11.616, 3.095, 11.676], [-16.986, 3.115, 11.687], [-4.509, 0.611, 11.674], [-9.846, 0.6, 11.696], [-15.226, 0.618, 11.703], [-20.633, 0.63, 11.689], [-3.538, 4.946, 13.114], [-8.88, 4.928, 13.157], [-14.255, 4.958, 13.169], [-19.654, 4.985, 13.142], [-3.577, 3.135, 13.162], [-8.953, 3.11, 13.2], [-14.273, 3.139, 13.185], [-19.656, 3.168, 13.149], [-1.868, 2.476, 13.168], [-7.243, 2.442, 13.16], [-12.588, 2.456, 13.115], [-17.965, 2.497, 13.139], [-1.854, 0.656, 13.181], [-7.171, 0.624, 13.202], [-12.545, 0.645, 13.165], [-17.962, 0.681, 13.148], [-22.57, 8.373, 15.567], [-21.108, 5.875, 15.441], [-25.777, 8.332, 15.372], [-24.109, 5.879, 15.538], [-28.715, 8.408, 15.626], [-27.266, 5.879, 15.276], [-31.806, 8.366, 15.278], [-30.349, 5.923, 15.624], [-34.945, 8.372, 15.545], [-33.293, 5.85, 15.365], [-37.951, 8.364, 15.426], [-36.493, 5.892, 15.574], [-41.143, 8.333, 15.471], [-39.414, 5.847, 15.465], [-22.614, 5.178, 17.818], [-21.064, 7.639, 17.809], [-25.727, 5.149, 17.668], [-24.179, 7.668, 17.764], [-28.742, 5.214, 17.81], [-27.18, 7.626, 17.754], [-31.884, 5.139, 17.749], [-30.321, 7.7, 17.809], [-34.884, 5.185, 17.769], [-33.334, 7.634, 17.672], [-37.999, 5.152, 17.806], [-36.45, 7.668, 17.817], [-41.038, 5.154, 17.717], [-39.518, 7.64, 17.712], [-22.621, 6.934, 20.056], [-21.085, 4.448, 20.056], [-25.692, 6.934, 20.056], [-24.156, 4.448, 20.056], [-28.763, 6.934, 20.056], [-27.227, 4.448, 20.056], [-31.834, 6.934, 20.056], [-30.298, 4.448, 20.056], [-34.905, 6.934, 20.056], [-33.37, 4.448, 20.056], [-37.976, 6.934, 20.056], [-36.441, 4.448, 20.056], [-41.048, 6.934, 20.056], [-39.512, 4.448, 20.056], [-22.621, 8.591, 22.408], [-21.085, 6.105, 22.408], [-25.692, 8.591, 22.408], [-24.156, 6.105, 22.408], [-28.763, 8.591, 22.408], [-27.227, 6.105, 22.408], [-31.834, 8.591, 22.408], [-30.298, 6.105, 22.408], [-34.905, 8.591, 22.408], [-33.37, 6.105, 22.408], [-37.976, 8.591, 22.408], [-36.441, 6.105, 22.408], [-41.047, 8.591, 22.408], [-39.512, 6.105, 22.408]]}, "run_times": ["search of a film's placings with PET-MAD (152 atoms): 125 s on 16 vCPUs (AMD EPYC).", "r²SCAN+rVV10 relaxation of a slab, 5 runs (56 to 152 atoms): 44 to 342 s each on 16 vCPUs (Intel Xeon).", "r²SCAN+rVV10 levels of a slab (152 atoms): 139 s on 16 vCPUs (Intel Xeon)."]}